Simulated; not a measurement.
{"formula": "Y3O3Te", "space_group": "R-3", "property": "refractive index and optical absorption", "method": {"name": "r²SCAN by independent particles, moved to HSE06's gap, without excitons, local fields, phonons or spin–orbit coupling", "program": "dft", "known_error": "In our tests on 54 crystals with direct gaps over 1.2 eV, it missed the refractive index measured below the gap by 3% on average, while Abbe numbers were about a quarter too high, and absorption near the edge was often only half the measured."}, "notes": ["If p, d or f levels of Te form a band edge, spin–orbit coupling mixes them, which can brighten a weak or forbidden transition, though not one that parity forbids, and can shrink the spread between polarisations.", "Coordinates of k are in the reciprocal axes of the conventional cell."], "caution": "The crystal's structure or ground state is in some doubt; see the notes after the results.", "values": {"refractive_index_at_long_wavelengths": 2.82, "electronic_permittivity": 7.97, "refractive_index_at_589_nm": 2.55, "refractive_index_at_589_nm_by_polarisation": {"across c": 2.81, "along c": 1.94}, "birefringence_at_long_wavelengths": 0.344, "birefringence_at_589_nm": 0.873, "abbe_number": null, "onset_of_direct_absorption_at_1_per_μm_eV": 1.12, "onset_above_band_gap_eV": 0.67, "onset_of_direct_absorption_at_10_per_μm_eV": 1.19, "direct_absorption_at_589_nm_per_μm": 23, "efficiency_of_an_ideal_solar_cell_0.5_μm_thick_by_direct_absorption_percent": 7.4}, "structure": {"cell": {"a": 6.654, "c": 21.506}, "sites": [["Y", "18f", 0.0006, 0.3277, 0.1011], ["O", "18f", 0.0009, 0.3354, 0.8735], ["Te", "6c", 0, 0, 0.3333]], "relaxed_in": "r²SCAN", "starting_structure": "a calculated one from the Alexandria database"}, "ground_state": {"method": "r²SCAN", "program": "dft", "energy_above_hull_meV_per_atom": 107, "magnetic_order": "none"}, "notes_on_the_results": {"notes": ["Every transition is moved up by 0.33 eV, which makes the least direct gap 1.12 eV, as in HSE06. The band gap in HSE06 is 0.44 eV, and without phonons nothing is absorbed between the two.", "The transition across r²SCAN's least direct gap, at a point near k = (0.12, −0.08, 1.48), is weak: its Kane energy 2|p|²/m is 0.20 eV, as a mean over polarisations (0.00 across c and 0.61 along c). No transition at that point up to 3.0 eV higher has a mean Kane energy of 1 eV. But absorption is strong just above that gap, so the transition across the least direct gap doesn't describe the edge.", "Some polarisation reaches 1 per μm at 1.12 eV, and at 1.23 eV all of them do, a spread of 0.11 eV. By axis, it is first reached at 1.23 eV across c and 1.12 eV along c.", "Up to 8 eV, the mean ε₂, smoothed by 0.1 eV, has peaks of 7.0 at 1.5 eV, 5.2 at 2.2 eV, 5.8 at 5.4 eV and 7.9 at 6.8 eV.", "Light of 589 nm lies above the direct gap, so the index there is the real part of a complex one, which we haven't tested and which can change fast with the wavelength. The mean index doesn't rise from 656 nm to 486, where it is 2.43 and 1.75, so it has no Abbe number.", "Sunlight (AM1.5G) offers 66.8 mA/cm² above the band gap of 0.44 eV, of which a film 500 nm thick on a mirror, with no reflection at its front, absorbs 43.9 by direct transitions. With only the radiative loss of a perfect absorber with that gap, a film's efficiency would be 7.4%. With so indirect a gap a real film also absorbs with a phonon's help, as silicon does, and could be far more efficient.", "The onsets share the error of HSE06's gap. In our tests on 27 semiconductors to which it gave under 1 eV, HSE06 missed the measured gap by 0.2 eV on average.", "The remaining notes are on the crystal's structure and ground state.", "In r²SCAN, a gap as narrow as this crystal's is often half the real one, or less."]}, "run_times": {"this_property": ["HSE06 single point with band energies (14 atoms, 4×4×4 k-mesh, bands at 2 k-points): 33 s on 16 vCPUs (AMD EPYC).", "r²SCAN single point with independent-particle optics (14 atoms, 162 k-points, 81-point k-mesh for the optics, 151 bands, k·p interpolation between the k-points): 1.9 min on 4 vCPUs (Intel Xeon).", "r²SCAN single point with independent-particle optics (14 atoms, 162 k-points, 1 k-point for the optics, 50 empty bands): 15 s on 4 vCPUs (AMD EPYC).", "Together these used 17 vCPU-minutes."]}}